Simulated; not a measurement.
{"material": "amorphous Si₀.₇Sc₀.₃O₁.₈₅ on Si", "family": "amorphous insulators on silicon, germanium and other cubic channels", "design": {"channel": "Si", "host": "Si", "guest": "Sc", "share": 0.3, "nitrogen": 0}, "what": "one periodic stack of amorphous Si₀.₇Sc₀.₃O₁.₈₅ and Si(001), with two interfaces", "formula": "Sc14O101Si120", "method": "A stack is periodic, with two abrupt interfaces on Si(001), and has no native oxide, interlayer, hydrogen or fixed charge. The insulator has just enough extra anions to take the electrons of the faces' cut bonds. The insulator was melted and quenched between the faces by the learned potential PET-MAD, with every mass set to 25 u, under restraints that keep the channel whole, its back bonds free of anions, the anions apart and the film unpolarised. Then r²SCAN relaxed it for up to about eight steps at one k-point, with the channel's inner planes held, and lined up the two sides by the potentials at their atoms. The insulator's edges are medians over 6 cells of the glass alone, which PET-MAD quenched and r²SCAN relaxed. They are from PBE0 with 1/ε∞ of exact exchange, in one snapshot of PET-MAD's zero-point and 300 K vibrations. The channel's edges are HSE06's at r²SCAN's lattice, with the valence edge raised as spin–orbit coupling raises r²SCAN's. The code is our DFT code, but for the channel's lattice and spin–orbit shift and the glass's ε∞, which are VASP's.", "check_against_measurements": {"summary": "This method failed its check, against internal photoemission from one group on 12 channels and photoemission from seven groups on silicon. Between channels, a change in the insulator's conduction edge over the channel's valence edge was 0.68 eV off (root mean square), where 0.5 was allowed and predicting no change gives 0.70. A change of insulator was 0.69 eV off for electrons, against 0.64, and 0.87 for holes, against 0.92. Without silica, both were about twice as far off as predicting no change. Against internal photoemission, the conduction edges of insulators other than silica lay 0.5 eV too low on silicon, on average, and 0.5 eV too high on germanium. Barriers for holes were 0.7 eV too high on average, and Al₂O₃'s and HfO₂'s on silicon 0.9 to 2.3 eV too high. Nine of the alloy channels weren't compared, SiGe among them. The channel's gap, which the barrier for electrons subtracts, is unchecked, as are the density, the permittivity and the bonds.", "properties": {}}, "caveats": ["The potential feels no long-range field, and it sets where the ions near the interface end up, and so the interface's dipole. Melting eight pairs again in r²SCAN moved their mean barriers by up to 0.7 eV, and the standard errors leave that out.", "A stack has a gap if r²SCAN gives it over 0.3 eV at its one k-point. The others are averaged in, and the mean is unsound if they are the majority.", "By our own rule, a cell is partly crystallised if its cations' strongest Bragg peak is over half a perfect crystal's. Glassy ones have 0.15 to 0.4 of it, and some lie between.", "The hybrid's gaps of these glasses can miss those of real films by about 2 eV either way. Silica's is 9.9 eV against a measured 8.9 (Afanas'ev and Stesmans, 2000)."], "against_photoemission": "This very pair wasn't compared. In the check's SiO₂ on Si, the insulator's conduction edge over the channel's valence edge is 0.11 eV below the median of 3 series of measurements (whose values span 0.2 eV), and the barrier for holes is 1.13 eV above the median of 5 series of measurements (whose values span 0.5 eV). This design may miss by another amount.", "this_stack": {"electron_barrier_ev": 3.472, "hole_barrier_ev": 3.666, "r2scan_gap_at_one_k_point_ev": 0.734}, "mean_of_all_stacks": {"electron_barrier_ev": 2.413, "hole_barrier_ev": 4.725, "percent_with_a_gap": 80.0}, "partly_crystallised": false, "strongest_bragg_peak_of_the_cations": 0.218, "mean_atom_of_the_channel_faces": {"bonds_to_insulator_anions": 1.875, "bonds_to_insulator_cations": 0.0, "bonds_along_the_face": 0.0, "share_with_under_four_bonds": 0.188}, "largest_force_left_ev_angstrom": 0.587, "quench_ps": 13.8, "structure_from_learned_potential": {"lattice_angstrom": [[10.88, 0.0, 0.0], [0.0, 10.88, 0.0], [0.0, 0.0, 32.91]], "sites_fractional": [["Si", 0.0307, 0.027, 0.4228], ["Si", 0.2215, 0.2516, 0.413], ["Si", 0.9654, 0.4843, 0.4099], ["Si", 0.2792, 0.767, 0.4157], ["Si", 0.4421, 0.9597, 0.4119], ["Si", 0.7546, 0.2816, 0.4175], ["Si", 0.5175, 0.5332, 0.411], ["Si", 0.7287, 0.7196, 0.4261], ["Si", 0.1125, 0.3791, 0.3691], ["Si", 0.364, 0.1276, 0.3726], ["Si", 0.1269, 0.8791, 0.377], ["Si", 0.3712, 0.6292, 0.3695], ["Si", 0.6236, 0.3834, 0.3717], ["Si", 0.8684, 0.1227, 0.38], ["Si", 0.6167, 0.8757, 0.3749], ["Si", 0.865, 0.6388, 0.3719], ["Si", 0.9894, 0.2434, 0.3319], ["Si", 0.2454, 0.999, 0.3309], ["Si", 0.0028, 0.7551, 0.3327], ["Si", 0.2465, 0.5002, 0.3303], ["Si", 0.4989, 0.25, 0.3321], ["Si", 0.7476, 0.0008, 0.3342], ["Si", 0.5017, 0.7524, 0.3302], ["Si", 0.7506, 0.504, 0.3301], ["Si", 0.125, 0.125, 0.2893], ["Si", 0.375, 0.375, 0.2893], ["Si", 0.125, 0.625, 0.2893], ["Si", 0.375, 0.875, 0.2893], ["Si", 0.625, 0.125, 0.2893], ["Si", 0.875, 0.375, 0.2893], ["Si", 0.625, 0.625, 0.2893], ["Si", 0.875, 0.875, 0.2893], ["Si", 0.0, 0.0, 0.2479], ["Si", 0.25, 0.25, 0.2479], ["Si", 0.0, 0.5, 0.2479], ["Si", 0.25, 0.75, 0.2479], ["Si", 0.5, 0.0, 0.2479], ["Si", 0.75, 0.25, 0.2479], ["Si", 0.5, 0.5, 0.2479], ["Si", 0.75, 0.75, 0.2479], ["Si", 0.125, 0.375, 0.2066], ["Si", 0.375, 0.125, 0.2066], ["Si", 0.125, 0.875, 0.2066], ["Si", 0.375, 0.625, 0.2066], ["Si", 0.625, 0.375, 0.2066], ["Si", 0.875, 0.125, 0.2066], ["Si", 0.625, 0.875, 0.2066], ["Si", 0.875, 0.625, 0.2066], ["Si", 0.0, 0.25, 0.1653], ["Si", 0.25, 0.0, 0.1653], ["Si", 0.0, 0.75, 0.1653], ["Si", 0.25, 0.5, 0.1653], ["Si", 0.5, 0.25, 0.1653], ["Si", 0.75, 0.0, 0.1653], ["Si", 0.5, 0.75, 0.1653], ["Si", 0.75, 0.5, 0.1653], ["Si", 0.125, 0.125, 0.124], ["Si", 0.375, 0.375, 0.124], ["Si", 0.125, 0.625, 0.124], ["Si", 0.375, 0.875, 0.124], ["Si", 0.625, 0.125, 0.124], ["Si", 0.875, 0.375, 0.124], ["Si", 0.625, 0.625, 0.124], ["Si", 0.875, 0.875, 0.124], ["Si", 0.0027, 0.9976, 0.0822], ["Si", 0.2587, 0.2428, 0.0826], ["Si", 0.9975, 0.5012, 0.0828], ["Si", 0.2513, 0.7498, 0.0825], ["Si", 0.4986, 0.0031, 0.0817], ["Si", 0.7468, 0.2525, 0.0807], ["Si", 0.5087, 0.4925, 0.0842], ["Si", 0.7539, 0.7442, 0.0845], ["Si", 0.1314, 0.3778, 0.0455], ["Si", 0.3865, 0.1305, 0.0358], ["Si", 0.1302, 0.8749, 0.0395], ["Si", 0.3859, 0.6211, 0.0467], ["Si", 0.6239, 0.3747, 0.0367], ["Si", 0.8655, 0.1181, 0.0411], ["Si", 0.6257, 0.8678, 0.0464], ["Si", 0.8724, 0.6211, 0.0402], ["Si", 0.0253, 0.2258, 0.0136], ["Si", 0.2302, 0.0284, 0.9996], ["Si", 0.9824, 0.7639, 0.0018], ["Si", 0.2826, 0.4791, 0.0075], ["Si", 0.4885, 0.2792, 0.9881], ["Si", 0.7658, 0.9593, 0.0033], ["Si", 0.5153, 0.7348, 0.004], ["Si", 0.7217, 0.5273, 0.9969], ["O", 0.6151, 0.0466, 0.8919], ["O", 0.0109, 0.9515, 0.5958], ["Sc", 0.7095, 0.6935, 0.7019], ["Si", 0.8703, 0.1254, 0.7323], ["Si", 0.3904, 0.8455, 0.606], ["O", 0.6762, 0.2728, 0.4602], ["O", 0.6498, 0.9586, 0.8174], ["Sc", 0.2044, 0.4983, 0.4797], ["O", 0.5648, 0.0798, 0.6922], ["Sc", 0.9397, 0.5073, 0.7002], ["O", 0.806, 0.5413, 0.8082], ["O", 0.9355, 0.7595, 0.8085], ["O", 0.8359, 0.9269, 0.5349], ["Si", 0.6899, 0.0132, 0.6742], ["O", 0.6318, 0.5979, 0.8925], ["O", 0.0914, 0.5083, 0.914], ["O", 0.4525, 0.9791, 0.6084], ["O", 0.2256, 0.7203, 0.9153], ["Si", 0.2797, 0.848, 0.77], ["O", 0.777, 0.7532, 0.6036], ["Sc", 0.6065, 0.2346, 0.8829], ["O", 0.2676, 0.9995, 0.9534], ["Si", 0.9667, 0.9907, 0.8743], ["O", 0.5196, 0.9038, 0.5072], ["Sc", 0.3428, 0.8501, 0.9206], ["Si", 0.3567, 0.3686, 0.7538], ["O", 0.5442, 0.6973, 0.7361], ["O", 0.7593, 0.4793, 0.9513], ["O", 0.4757, 0.1691, 0.843], ["O", 0.0861, 0.6272, 0.847], ["O", 0.3481, 0.0651, 0.5211], ["O", 0.6532, 0.2974, 0.7022], ["O", 0.4279, 0.5027, 0.764], ["O", 0.1225, 0.1364, 0.9908], ["O", 0.896, 0.0064, 0.8314], ["O", 0.4345, 0.274, 0.7255], ["O", 0.5889, 0.4932, 0.5295], ["Sc", 0.3506, 0.3639, 0.6076], ["O", 0.0042, 0.5437, 0.4554], ["Sc", 0.8392, 0.3505, 0.8207], ["Si", 0.7205, 0.4474, 0.5456], ["O", 0.8458, 0.6131, 0.6599], ["O", 0.2374, 0.6757, 0.4516], ["Si", 0.1411, 0.043, 0.7094], ["O", 0.2203, 0.951, 0.7393], ["O", 0.3716, 0.3766, 0.9862], ["Si", 0.4719, 0.5261, 0.5012], ["O", 0.8292, 0.1386, 0.4954], ["O", 0.4526, 0.7699, 0.5687], ["Si", 0.0644, 0.7683, 0.8324], ["O", 0.3428, 0.4828, 0.5186], ["O", 0.414, 0.8908, 0.79], ["O", 0.5871, 0.1245, 0.5196], ["O", 0.0832, 0.4245, 0.5172], ["Si", 0.7254, 0.3615, 0.7383], ["O", 0.4915, 0.3939, 0.8531], ["O", 0.0303, 0.3583, 0.6907], ["O", 0.4106, 0.5656, 0.6882], ["O", 0.7089, 0.2985, 0.5448], ["O", 0.4256, 0.7597, 0.6449], ["Si", 0.5299, 0.7718, 0.527], ["O", 0.8595, 0.9972, 0.909], ["O", 0.6196, 0.6204, 0.6489], ["O", 0.4448, 0.8028, 0.9686], ["O", 0.5908, 0.6642, 0.4177], ["O", 0.2408, 0.8518, 0.6064], ["Sc", 0.2253, 0.1195, 0.9021], ["O", 0.728, 0.3947, 0.8736], ["O", 0.7007, 0.0271, 0.6245], ["Sc", 0.6067, 0.5037, 0.8213], ["O", 0.7743, 0.5997, 0.4539], ["O", 0.1525, 0.1738, 0.5184], ["Si", 0.8866, 0.5796, 0.4854], ["Si", 0.1409, 0.6268, 0.9389], ["O", 0.2006, 0.1776, 0.7058], ["Si", 0.0862, 0.2982, 0.5416], ["Sc", 0.6044, 0.8205, 0.7784], ["Si", 0.4765, 0.0411, 0.4994], ["O", 0.6058, 0.7003, 0.8258], ["O", 0.4734, 0.6741, 0.4963], ["O", 0.9089, 0.7106, 0.5079], ["Sc", 0.5383, 0.1266, 0.5975], ["O", 0.3182, 0.9877, 0.8769], ["O", 0.7455, 0.1874, 0.8355], ["Si", 0.7059, 0.2086, 0.5044], ["O", 0.4801, 0.8104, 0.8799], ["Sc", 0.8334, 0.9176, 0.5956], ["Si", 0.1733, 0.3216, 0.6934], ["Si", 0.4146, 0.6239, 0.7329], ["Si", 0.7166, 0.9617, 0.9139], ["O", 0.008, 0.0716, 0.7321], ["Si", 0.5277, 0.2262, 0.6902], ["O", 0.8085, 0.0957, 0.6893], ["O", 0.7634, 0.7352, 0.7592], ["O", 0.8719, 0.3743, 0.4243], ["O", 0.8797, 0.5786, 0.8897], ["O", 0.477, 0.0517, 0.4506], ["Si", 0.8715, 0.6529, 0.7814], ["O", 0.2861, 0.2725, 0.8777], ["O", 0.2156, 0.5672, 0.9761], ["O", 0.7089, 0.8203, 0.8976], ["O", 0.2287, 0.4008, 0.7325], ["O", 0.4932, 0.2525, 0.6433], ["O", 0.661, 0.3711, 0.7827], ["Si", 0.7659, 0.0536, 0.814], ["O", 0.8512, 0.2734, 0.7486], ["O", 0.0259, 0.7005, 0.96], ["Sc", 0.9738, 0.072, 0.521], ["O", 0.005, 0.9797, 0.4675], ["O", 0.8793, 0.8686, 0.9915], ["Si", 0.7539, 0.5142, 0.9032], ["O", 0.4063, 0.2197, 0.5706], ["O", 0.7544, 0.8316, 0.4594], ["O", 0.7464, 0.5043, 0.5908], ["O", 0.5435, 0.2531, 0.9438], ["O", 0.7651, 0.4941, 0.7218], ["O", 0.0586, 0.0988, 0.8859], ["O", 0.6771, 0.7471, 0.5305], ["O", 0.2148, 0.0789, 0.5907], ["O", 0.4883, 0.4734, 0.4549], ["Si", 0.4648, 0.6163, 0.6447], ["O", 0.9703, 0.6031, 0.7489], ["O", 0.1277, 0.142, 0.4264], ["Si", 0.3853, 0.2911, 0.8426], ["O", 0.9652, 0.2295, 0.5567], ["O", 0.6973, 0.8733, 0.6905], ["Si", 0.0119, 0.5232, 0.8724], ["O", 0.1798, 0.8185, 0.8058], ["O", 0.2478, 0.3582, 0.6542], ["O", 0.6898, 0.9853, 0.9622], ["O", 0.0395, 0.8603, 0.8707], ["O", 0.3298, 0.3099, 0.7978], ["Si", 0.6067, 0.7369, 0.8747], ["Sc", 0.4707, 0.9831, 0.8455], ["O", 0.6203, 0.6354, 0.9888], ["O", 0.8374, 0.4806, 0.5176], ["O", 0.9876, 0.3968, 0.8487], ["O", 0.2523, 0.3501, 0.4472], ["Si", 0.7509, 0.6202, 0.6212], ["O", 0.2066, 0.3038, 0.5721], ["O", 0.4275, 0.5276, 0.6094], ["Si", 0.148, 0.9682, 0.6142], ["Si", 0.2718, 0.1606, 0.553], ["Si", 0.7949, 0.8098, 0.5074], ["O", 0.1314, 0.9855, 0.6641], ["O", 0.3068, 0.7176, 0.7463], ["O", 0.7844, 0.0564, 0.7653]]}, "structure_after_r2scan": {"lattice_angstrom": [[10.88, 0.0, 0.0], [0.0, 10.88, 0.0], [0.0, 0.0, 32.91]], "sites_fractional": [["Si", 0.0365, 0.0247, 0.4185], ["Si", 0.2272, 0.2472, 0.4096], ["Si", 0.9769, 0.4661, 0.4071], ["Si", 0.2813, 0.7615, 0.4146], ["Si", 0.4291, 0.9491, 0.4117], ["Si", 0.7629, 0.2697, 0.4171], ["Si", 0.53, 0.5281, 0.4129], ["Si", 0.7685, 0.6625, 0.4334], ["Si", 0.1207, 0.3717, 0.3648], ["Si", 0.3676, 0.1228, 0.3698], ["Si", 0.1299, 0.8732, 0.3765], ["Si", 0.3802, 0.6245, 0.3716], ["Si", 0.6278, 0.3762, 0.3736], ["Si", 0.8718, 0.1159, 0.3791], ["Si", 0.5975, 0.8902, 0.3706], ["Si", 0.8733, 0.625, 0.3717], ["Si", 0.9886, 0.2397, 0.3305], ["Si", 0.2448, 0.9956, 0.3298], ["Si", 0.0026, 0.753, 0.3327], ["Si", 0.252, 0.5028, 0.3299], ["Si", 0.5016, 0.2497, 0.3318], ["Si", 0.7495, 0.9988, 0.3336], ["Si", 0.5001, 0.7474, 0.3296], ["Si", 0.7488, 0.4994, 0.3304], ["Si", 0.125, 0.125, 0.2893], ["Si", 0.375, 0.375, 0.2893], ["Si", 0.125, 0.625, 0.2893], ["Si", 0.375, 0.875, 0.2893], ["Si", 0.625, 0.125, 0.2893], ["Si", 0.875, 0.375, 0.2893], ["Si", 0.625, 0.625, 0.2893], ["Si", 0.875, 0.875, 0.2893], ["Si", 0.0, 0.0, 0.2479], ["Si", 0.25, 0.25, 0.2479], ["Si", 0.0, 0.5, 0.2479], ["Si", 0.25, 0.75, 0.2479], ["Si", 0.5, 0.0, 0.2479], ["Si", 0.75, 0.25, 0.2479], ["Si", 0.5, 0.5, 0.2479], ["Si", 0.75, 0.75, 0.2479], ["Si", 0.125, 0.375, 0.2066], ["Si", 0.375, 0.125, 0.2066], ["Si", 0.125, 0.875, 0.2066], ["Si", 0.375, 0.625, 0.2066], ["Si", 0.625, 0.375, 0.2066], ["Si", 0.875, 0.125, 0.2066], ["Si", 0.625, 0.875, 0.2066], ["Si", 0.875, 0.625, 0.2066], ["Si", 0.0, 0.25, 0.1653], ["Si", 0.25, 0.0, 0.1653], ["Si", 0.0, 0.75, 0.1653], ["Si", 0.25, 0.5, 0.1653], ["Si", 0.5, 0.25, 0.1653], ["Si", 0.75, 0.0, 0.1653], ["Si", 0.5, 0.75, 0.1653], ["Si", 0.75, 0.5, 0.1653], ["Si", 0.125, 0.125, 0.124], ["Si", 0.375, 0.375, 0.124], ["Si", 0.125, 0.625, 0.124], ["Si", 0.375, 0.875, 0.124], ["Si", 0.625, 0.125, 0.124], ["Si", 0.875, 0.375, 0.124], ["Si", 0.625, 0.625, 0.124], ["Si", 0.875, 0.875, 0.124], ["Si", 0.0059, 0.9959, 0.0817], ["Si", 0.2595, 0.2421, 0.0817], ["Si", 0.0003, 0.4995, 0.0828], ["Si", 0.2532, 0.7484, 0.0824], ["Si", 0.5005, 0.0021, 0.0813], ["Si", 0.7489, 0.2505, 0.0809], ["Si", 0.5101, 0.4919, 0.0843], ["Si", 0.7545, 0.7448, 0.0842], ["Si", 0.1364, 0.3822, 0.0434], ["Si", 0.3889, 0.129, 0.0347], ["Si", 0.136, 0.8752, 0.0385], ["Si", 0.3893, 0.6215, 0.0465], ["Si", 0.6288, 0.3754, 0.0371], ["Si", 0.8652, 0.1148, 0.0402], ["Si", 0.6274, 0.8683, 0.0448], ["Si", 0.8774, 0.6225, 0.0409], ["Si", 0.0349, 0.2173, 0.0171], ["Si", 0.2352, 0.0276, 0.9967], ["Si", 0.9903, 0.7615, 0.002], ["Si", 0.2935, 0.4791, 0.0056], ["Si", 0.4952, 0.2766, 0.9897], ["Si", 0.7726, 0.9529, 0.0015], ["Si", 0.5181, 0.7336, 0.0031], ["Si", 0.7267, 0.5311, 0.9986], ["O", 0.6369, 0.0394, 0.8889], ["O", 0.021, 0.9162, 0.6048], ["Sc", 0.7338, 0.682, 0.6996], ["Si", 0.8982, 0.1357, 0.726], ["Si", 0.4134, 0.8513, 0.6057], ["O", 0.6911, 0.2528, 0.4614], ["O", 0.6668, 0.9699, 0.8094], ["Sc", 0.2186, 0.4942, 0.4757], ["O", 0.5975, 0.0651, 0.6902], ["Sc", 0.9508, 0.4727, 0.7011], ["O", 0.8103, 0.5403, 0.8061], ["O", 0.9558, 0.7515, 0.8043], ["O", 0.878, 0.8769, 0.5364], ["Si", 0.7205, 0.0043, 0.6688], ["O", 0.6441, 0.6003, 0.8961], ["O", 0.1029, 0.5108, 0.9142], ["O", 0.462, 0.9889, 0.6095], ["O", 0.2342, 0.7261, 0.9126], ["Si", 0.2995, 0.8437, 0.7698], ["O", 0.7948, 0.7117, 0.5996], ["Sc", 0.6301, 0.2254, 0.8877], ["O", 0.2723, 0.0039, 0.9498], ["Si", 0.9837, 0.9896, 0.8697], ["O", 0.5349, 0.8776, 0.4958], ["Sc", 0.3553, 0.8535, 0.9183], ["Si", 0.3868, 0.3563, 0.7489], ["O", 0.563, 0.6953, 0.7333], ["O", 0.7752, 0.4839, 0.9541], ["O", 0.5049, 0.1801, 0.845], ["O", 0.0989, 0.6229, 0.8463], ["O", 0.3488, 0.0165, 0.5251], ["O", 0.6805, 0.288, 0.6982], ["O", 0.4582, 0.495, 0.7584], ["O", 0.1241, 0.134, 0.9893], ["O", 0.9095, 0.9988, 0.827], ["O", 0.4648, 0.2619, 0.721], ["O", 0.5945, 0.4555, 0.5296], ["Sc", 0.3343, 0.3808, 0.5945], ["O", 0.0284, 0.5232, 0.4502], ["Sc", 0.8406, 0.3585, 0.8279], ["Si", 0.7227, 0.4063, 0.5479], ["O", 0.8608, 0.5769, 0.6587], ["O", 0.2471, 0.6714, 0.452], ["Si", 0.1685, 0.0429, 0.7089], ["O", 0.2418, 0.9489, 0.7397], ["O", 0.3794, 0.3747, 0.9841], ["Si", 0.4775, 0.5027, 0.504], ["O", 0.8018, 0.0789, 0.4986], ["O", 0.48, 0.7898, 0.5665], ["Si", 0.0807, 0.7624, 0.8304], ["O", 0.3451, 0.4596, 0.5202], ["O", 0.433, 0.8867, 0.7893], ["O", 0.5686, 0.1064, 0.5173], ["O", 0.0651, 0.4279, 0.512], ["Si", 0.7424, 0.3562, 0.7354], ["O", 0.5056, 0.4165, 0.8428], ["O", 0.0718, 0.3577, 0.6814], ["O", 0.4194, 0.5687, 0.6845], ["O", 0.7011, 0.2561, 0.548], ["O", 0.4568, 0.7613, 0.6424], ["Si", 0.5492, 0.7593, 0.525], ["O", 0.88, 0.9977, 0.9057], ["O", 0.6335, 0.6024, 0.648], ["O", 0.4487, 0.8013, 0.967], ["O", 0.6222, 0.647, 0.422], ["O", 0.2632, 0.8477, 0.6051], ["Sc", 0.242, 0.127, 0.8973], ["O", 0.7426, 0.385, 0.8812], ["O", 0.722, 0.0155, 0.6188], ["Sc", 0.6067, 0.5086, 0.8044], ["O", 0.8055, 0.5449, 0.4606], ["O", 0.1975, 0.2029, 0.519], ["Si", 0.9286, 0.5137, 0.4924], ["Si", 0.1555, 0.6305, 0.9379], ["O", 0.2323, 0.1744, 0.7031], ["Si", 0.0926, 0.2988, 0.5402], ["Sc", 0.6189, 0.8179, 0.7777], ["Si", 0.4711, 0.0096, 0.4979], ["O", 0.6182, 0.6965, 0.8245], ["O", 0.4799, 0.6502, 0.5027], ["O", 0.9319, 0.6493, 0.5151], ["Sc", 0.5553, 0.1298, 0.5928], ["O", 0.3411, 0.9958, 0.8743], ["O", 0.7678, 0.1864, 0.8375], ["Si", 0.6978, 0.1762, 0.5044], ["O", 0.4994, 0.8138, 0.8789], ["Sc", 0.848, 0.8799, 0.5982], ["Si", 0.2121, 0.3172, 0.6874], ["Si", 0.4333, 0.6224, 0.7294], ["Si", 0.7392, 0.9541, 0.9108], ["O", 0.0341, 0.0781, 0.729], ["Si", 0.5589, 0.2117, 0.6859], ["O", 0.8381, 0.0879, 0.6842], ["O", 0.7785, 0.7343, 0.7571], ["O", 0.8887, 0.3521, 0.4223], ["O", 0.8884, 0.5752, 0.8885], ["O", 0.4474, 0.0423, 0.4509], ["Si", 0.8836, 0.6464, 0.779], ["O", 0.3075, 0.2799, 0.8725], ["O", 0.2405, 0.5708, 0.9725], ["O", 0.7324, 0.8174, 0.8912], ["O", 0.2619, 0.3965, 0.7273], ["O", 0.5352, 0.2385, 0.6389], ["O", 0.6858, 0.3507, 0.7807], ["Si", 0.786, 0.0626, 0.8103], ["O", 0.8849, 0.2915, 0.7336], ["O", 0.0408, 0.6991, 0.9608], ["Sc", 0.9645, 0.0425, 0.517], ["O", 0.0143, 0.9774, 0.4637], ["O", 0.8858, 0.8625, 0.9895], ["Si", 0.7636, 0.5144, 0.9058], ["O", 0.3951, 0.2123, 0.5696], ["O", 0.8039, 0.7821, 0.4612], ["O", 0.7477, 0.4646, 0.5925], ["O", 0.5533, 0.2445, 0.9457], ["O", 0.7609, 0.4969, 0.7228], ["O", 0.0786, 0.098, 0.8781], ["O", 0.6935, 0.7265, 0.5285], ["O", 0.1982, 0.0688, 0.5865], ["O", 0.487, 0.4666, 0.4557], ["Si", 0.4803, 0.6136, 0.6415], ["O", 0.9759, 0.5871, 0.746], ["O", 0.1308, 0.1417, 0.4238], ["Si", 0.4118, 0.2993, 0.8389], ["O", 0.9773, 0.2077, 0.5429], ["O", 0.7412, 0.8605, 0.6801], ["Si", 0.0235, 0.5228, 0.8728], ["O", 0.199, 0.8103, 0.8047], ["O", 0.3002, 0.3438, 0.6504], ["O", 0.7046, 0.9751, 0.9584], ["O", 0.0538, 0.8579, 0.8672], ["O", 0.3609, 0.2959, 0.7925], ["Si", 0.6216, 0.7316, 0.8737], ["Sc", 0.4946, 0.9885, 0.8445], ["O", 0.6234, 0.635, 0.9876], ["O", 0.8414, 0.4237, 0.5205], ["O", 0.0007, 0.3968, 0.8489], ["O", 0.2615, 0.3481, 0.443], ["Si", 0.7639, 0.5847, 0.6209], ["O", 0.1648, 0.345, 0.5795], ["O", 0.4342, 0.5362, 0.6043], ["Si", 0.1605, 0.953, 0.6156], ["Si", 0.2843, 0.1286, 0.5512], ["Si", 0.8297, 0.7593, 0.5104], ["O", 0.1618, 0.9796, 0.6645], ["O", 0.3267, 0.7131, 0.7455], ["O", 0.8111, 0.0911, 0.7628]]}, "definitions": "The barrier for holes is the channel's valence edge less the insulator's, and that for electrons is the insulator's conduction edge less the channel's. By our own rule, the glass's valence edge passes over one filled level for every 20 anions, which in oxides usually puts it 0.2 to 0.7 eV under the highest, and with nitrogen can put it further. Its conduction edge passes over up to as many empty levels that are spread over fewer than ten atoms.", "run_times": ["r²SCAN and HSE06 on the channel's crystal in our DFT code (8 atoms): 26 s on 16 vCPUs (Intel Xeon).", "melt, quench and vibrations of the glass with PET-MAD, 6 runs (114 atoms): 978 to 2,525 s each on 4 vCPUs (AMD EPYC, Intel Xeon).", "r²SCAN relaxation of the glass in our DFT code, 6 runs (114 atoms): 125 to 663 s each on 16 vCPUs (AMD EPYC, Intel Xeon).", "levels of the glass in our DFT code, once with HSE06 and twice with dielectric-dependent PBE0, 6 runs (114 atoms): 268 to 544 s each on 16 vCPUs (AMD EPYC, Intel Xeon).", "melt and quench of the insulator on the channel with PET-MAD, 10 runs (235 atoms): 844 to 1,925 s each on 16 vCPUs (AMD EPYC, Intel Xeon).", "r²SCAN relaxation of the stack in our DFT code, 10 runs (235 atoms): 101 to 236 s each on 16 vCPUs (AMD EPYC, Intel Xeon)."]}